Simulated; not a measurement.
{"formula": "Cu2C3N3H5I2", "space_group": "P-1", "property": "effective masses", "method": {"name": "r²SCAN+rVV10 without spin–orbit coupling or phonons, as the bare bands' conductivity masses, averaged over each edge's carriers at 300 K", "program": "The DFT code and BoltzTraP2 26.3.1"}, "notes": ["A carrier's mass is the harmonic mean over directions.", "The distance to the next band is the least at one k-point, among the states within 0.1 eV of the edge.", "Spin–orbit coupling on its heavy atoms can change the masses markedly.", "Values are capped at 50 mₑ. A heavier mass is only rough, and the interpolation's noise can make it far too light.", "Coordinates of k are in the reciprocal axes of the conventional cell.", "The remaining notes are on the crystal's structure and ground state.", "r²SCAN binds monovalent Cu in halides too weakly against divalent Cu and the metal, by 0.3 to 0.5 eV for each Cu atom in our tests against measurement. So it makes the real CuCl, CuBr and CuI unstable, and halides with less Cu too stable.", "r²SCAN+rVV10 puts Cu's and Ag's filled d levels too high, so such a compound's gap is typically 0.6 to 1.1 eV too narrow, and can close."], "caution": "Some of these results are doubtful; see the notes after them.", "values": {"electron_mass_mₑ": 13, "electron_masses_by_direction_mₑ": {"at 9° from [11−1]": 6.8, "at 19° from a": 20, "at 23° from the normal to the ab plane": 32}, "electron_density_of_states_mass_mₑ": 12, "effective_density_of_conduction_states_at_300_K_per_cm3": 1e+21, "conduction_bottom_at": "near k = (−0.32, 0.11, 0.34)", "distance_to_the_next_conduction_band_eV": 0.06, "hole_mass_mₑ": 3.7, "hole_masses_by_direction_mₑ": {"at 2° from a": 1.5, "at 18° from b": 8.5, "at 2° from the normal to the ab plane": "over 50"}, "hole_density_of_states_mass_mₑ": 5.8, "effective_density_of_valence_states_at_300_K_per_cm3": 3.5e+20, "valence_top_at": "zone-boundary point k = (0, 0.5, −0.5)", "distance_to_the_next_valence_band_eV": 0.06}, "structure": {"cell": {"a": 7.745, "b": 8.319, "c": 8.13, "alpha": 115.98, "beta": 97.9, "gamma": 105.73}, "sites": [["Cu", "2i", 0.0944, -0.0126, 0.1316], ["Cu", "2i", 0.3445, 0.0102, 0.9377], ["C", "2i", -0.0006, 0.3454, 0.6275], ["C", "2i", 0.1684, 0.7255, 0.51], ["C", "2i", 0.2902, 0.2656, 0.61], ["N", "2i", 0.0003, 0.1157, 0.3545], ["N", "2i", 0.0986, 0.2434, 0.5375], ["N", "2i", 0.1627, 0.8647, 0.6746], ["H", "2i", 0.0544, 0.4562, 0.7764], ["H", "2i", 0.2899, 0.6868, 0.5001], ["H", "2i", 0.3005, 0.1243, 0.5468], ["H", "2i", 0.3257, 0.3306, 0.765], ["H", "2i", 0.3843, 0.3577, 0.5711], ["I", "2i", 0.2331, 0.3052, 0.1072], ["I", "2i", 0.3428, 0.8327, 0.1316]], "relaxed_in": "r²SCAN+rVV10", "starting_structure": "a measured one from the Crystallography Open Database"}, "ground_state": {"method": "r²SCAN+rVV10", "program": "dft", "energy_above_hull_meV_per_atom": 226, "magnetic_order": "none"}, "notes_on_the_results": {"notes": ["Holes, whose edge lies at the zone-boundary point k = (0, 0.5, −0.5): 1.48 mₑ at 2° from a, 8.54 at 18° from b and 120 at 2° from the normal to the ab plane, with a harmonic mean of 3.75. Their density-of-states mass, with all bands and valleys, is 5.80 mₑ. At the edge's own wavevector, the next band lies 0.28 eV lower. Among the states within 0.1 eV of the edge, that vertical distance falls to about 0.06 eV."], "on_the_method": {"known_error": "We have no test on bands as narrow as its electrons' and holes', whose masses depend strongly on the functional, and whose real carriers often hop as small polarons."}}, "run_times": {"this_property": ["r²SCAN+rVV10 single point with band energies, 5 runs (30 atoms, 3×3×3 k-mesh): from 10 s (bands at 1 k-point) to 42 s (bands at 320 k-points) on 16 vCPUs (AMD EPYC), summing to 2.2 min.", "BoltzTraP2, band interpolation and Boltzmann transport (30 atoms, 6 bands, 336 irreducible k-points): 4 s on 4 vCPUs (AMD EPYC).", "Together these used 36 vCPU-minutes."]}}